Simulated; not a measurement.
{"formula": "MgZnSnSe4", "space_group": "I-4", "property": "lattice thermal conductivity", "of": {"temperature_K": 600}, "method": {"name": "the phonons' Boltzmann equation with three-phonon, four-phonon and isotope scattering, and wave-like tunnelling between branches, on forces from r²SCAN+rVV10", "program": "The DFT code, phono3py 4.13 and FourPhonon 1.3, with our own scripts for the force constants", "known_error": "In our test of r²SCAN near 300 K on 44 crystals that are bonded in three dimensions, it lay typically 13% above single crystals' measured values and 50% above polycrystals', and one in ten was off by a factor of 2."}, "notes": ["Mg and Zn are ordered here on sites with like surroundings, over which a real sample may mix them at random. The conductivity is the ordered model's. Scattering by disorder is left out, so the disordered alloy's may be several times lower, above all where it mixes unlike masses.", "The conductivity is a mean over directions, for the perfect lattice as it is at 0 K, whether or not that survives to this temperature.", "The force constants were fitted to the forces in 206 randomly displaced supercells, with Born charges found by perturbation theory with r²SCAN.", "The strongest bonds set the cubic forces' share, which says little of a loosely held atom.", "The carriers' medians are weighted by the heat that each mode carries, and that of the free path needn't be the product of the other two. These medians follow whichever modes still carry the heat, so more scattering can raise them.", "Branches are counted from the lowest at each wavevector.", "The phonons' mesh has 1,694 wavevectors, and a listed mode's share of the heat is that of all its equivalent wavevectors together. The modes nearest Γ also stand for the longer waves that the mesh misses, so their shares, and those of the lowest frequencies, depend on the mesh. The four-phonon rates are sampled at random, so the lifetime and share of a mode that is scattered mostly that way can be far off.", "Tunnelling between branches is in the conductivity, and is left out of the shares of the heat and of the medians.", "Wavevectors q are in the reciprocal axes of the conventional cell.", "The values leave out spin–orbit coupling.", "The remaining notes are on the crystal's structure and ground state.", "The gap in r²SCAN+rVV10 is typically 20 to 30% too narrow, by our tests.", "With spin–orbit coupling a gap in r²SCAN+rVV10 is usually too narrow, so it needn't be nearer the real one than the gap without."], "structure": {"cell": {"a": 5.737, "c": 11.21}, "sites": [["Mg", "2a", 0, 0, 0], ["Zn", "2c", 0, 0.5, 0.25], ["Sn", "2b", 0, 0, 0.5], ["Se", "8g", 0.2352, 0.259, 0.6395]], "relaxed_in": "r²SCAN+rVV10", "starting_structure": "a calculated one from the Alexandria database"}, "values": {"conductivity_W_per_m_K": 2.3, "conductivity_by_axis_W_per_m_K": {"a": 2.2, "b": 2.2, "c": 2.5}, "isotopically_pure_conductivity_W_per_m_K": 2.3, "conductivity_in_100_nm_grains_W_per_m_K": 1.6, "conductivity_by_axis_within_one_100_nm_grain_W_per_m_K": {"a": 1.5, "b": 1.5, "c": 1.7}, "frequency_below_which_heat_is_carried_in_100_nm_grains_cm-1": {"50%": 40, "90%": 81}, "percent_of_heat_by_the_lowest_three_branches_in_100_nm_grains": 81, "lattice_thermal_diffusivity_mm2_per_s": 1.5, "isochoric_heat_capacity_MJ_per_m3_K": 1.55, "heat_carriers": {"median_free_path_nm": 33, "median_speed_km_per_s": 2.0, "median_lifetime_ps": 16, "percent_of_heat_capacity_that_carries_half_the_heat": 1.1}, "frequency_below_which_heat_is_carried_cm-1": {"50%": 34, "90%": 70}, "percent_of_heat_by_frequency_cm-1": {"0 to 20": 24, "20 to 30": 18, "30 to 40": 20, "40 to 50": 17, "50 to 60": 8, "60 to 70": 3, "70 to 80": 3, "80 to 90": 2, "over 90": 5}, "percent_of_heat_by_branch": {"1": 33, "2": 29, "3": 25, "4": 3, "5": 2, "6": 2, "7 to 21": 7}, "modes_that_carry_the_most_heat": [{"branch": 3, "at": "q = (1/11, 0, 0)", "equivalent_wavevectors": 4, "frequency_cm-1": 17, "speed_km_per_s": 3.2, "lifetime_ps": 74, "percent_of_heat": 3.6}, {"branch": 3, "at": "q = (1/11, 0, 1/7)", "equivalent_wavevectors": 8, "frequency_cm-1": 25, "speed_km_per_s": 3.6, "lifetime_ps": 27, "percent_of_heat": 2.6}, {"branch": 2, "at": "q = (1/11, 0, 0)", "equivalent_wavevectors": 4, "frequency_cm-1": 13, "speed_km_per_s": 2.4, "lifetime_ps": 89, "percent_of_heat": 2.4}, {"branch": 1, "at": "q = (1/11, 0, 1/7)", "equivalent_wavevectors": 8, "frequency_cm-1": 11, "speed_km_per_s": 1.7, "lifetime_ps": 110, "percent_of_heat": 2.3}, {"branch": 3, "at": "q = (0, 0, 1/7)", "equivalent_wavevectors": 2, "frequency_cm-1": 14, "speed_km_per_s": 3.3, "lifetime_ps": 110, "percent_of_heat": 2.2}, {"branch": 1, "at": "q = (1/11, 0, 0)", "equivalent_wavevectors": 4, "frequency_cm-1": 12, "speed_km_per_s": 2.3, "lifetime_ps": 80, "percent_of_heat": 2.1}, {"branch": 2, "at": "q = (1/11, 0, 1/7)", "equivalent_wavevectors": 8, "frequency_cm-1": 17, "speed_km_per_s": 2.5, "lifetime_ps": 41, "percent_of_heat": 1.9}, {"branch": 2, "at": "q = (1/11, 1/11, 1/7)", "equivalent_wavevectors": 8, "frequency_cm-1": 17, "speed_km_per_s": 2.1, "lifetime_ps": 55, "percent_of_heat": 1.7}], "heat_capacity_weighted_anharmonic_linewidth_percent_of_frequency": 2.9, "that_linewidth_without_four_phonon_scattering_percent": 1.6, "cubic_forces_at_classical_thermal_displacements_percent_of_harmonic": 28, "four_phonon_percent_of_heat_carrying_phonons_scattering": 15, "tunnelling_percent_of_conductivity": 4}, "ground_state": {"method": "r²SCAN+rVV10", "program": "dft", "energy_above_hull_meV_per_atom": 43, "magnetic_order": "none"}, "notes_on_the_results": {"notes": ["The conductivity would be 20% higher without four-phonon scattering, and 1% lower in the relaxation-time approximation.", "Our own correction for the longest sound waves, which phono3py's mesh samples poorly, gives 10% of the conductivity.", "The grains' walls are taken to scatter every phonon. The conductivity in grains includes 0.09 W/(m K) of tunnelling, which was calculated again with the walls' scattering added to the modes' widths. The values by axis within one grain include tunnelling.", "Tunnelling isn't calculated again for the mean values without four-phonon scattering and with one isotope of each element, but is held at 0.09 W/(m K).", "By the fitted force constants, the lowest optical mode at Γ is 70 cm⁻¹, moving the atoms mostly perpendicular to c, with 63% of its kinetic energy on Se, 16% on Zn and 16% on Sn; and the lowest mode of the waves that double the cell, at q = (1/2, 1/2, 0), is 42 cm⁻¹, with 55% of its kinetic energy on Se, 24% on Zn and 18% on Sn. A mode can be low because its atoms are heavy, so these shares needn't show which atom is held most loosely.", "A separate calculation of its harmonic spectrum, by frozen waves, found no imaginary mode at its own wavevectors."]}, "run_times": {"this_property": ["Drawing of randomly displaced supercells: 2 s on 4 vCPUs (AMD EPYC).", "r²SCAN+rVV10 single point, 154 runs: from 8 s (21 atoms, 18 k-points) to 18 s (35 atoms, 16 k-points) on 16 vCPUs, summing to 28 min.", "r²SCAN+rVV10 single point, 56 runs: from 15 s (21 atoms, 9 k-points) to 26 s (28 atoms, 2×2×2 k-mesh) on 4 vCPUs (AMD EPYC), summing to 18 min.", "r²SCAN DFPT permittivity and Born charges with their ground state (7 atoms, 75 k-points, 7×7×7 k-mesh for the density and further k-points of its own for the field's response): 43 s on 16 vCPUs (AMD EPYC).", "phono3py and FourPhonon, phonon Boltzmann transport with three-phonon scattering and randomly sampled four-phonon processes, after a fit of force constants to given forces (7 atoms, 1,694 three-phonon q-points): 4.4 min on 16 vCPUs (AMD EPYC).", "Together these used 10 vCPU-hours."]}}